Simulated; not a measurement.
{"formula": "KIn(TeO3)2", "space_group": "Pnma", "property": "Bader charges", "method": {"name": "r²SCAN, with Bader's analysis of the density", "program": "our DFT code", "known_error": "In our tests on over 100 crystals, our DFT code's and VASP's mean charges of an element differed by 0.01 e in the median, and by about 0.3 e at most, in perchlorates, where our DFT code's match a calculation with all the electrons."}, "notes": ["A Bader charge is not an oxidation state: in a salt it's usually smaller, and in an alloy it also counts how the atoms share the space.", "Our own script averages the atoms' charges, and gives any maximum of the density on a bond between two like atoms of a non-metal or metalloid to those atoms.", "The values leave out spin–orbit coupling.", "The remaining notes are on the crystal's structure and ground state.", "The gap in r²SCAN is typically 20 to 30% too narrow, by our tests."], "structure": {"cell": {"a": 13.387, "b": 5.852, "c": 8.313}, "sites": [["K", "4c", 0.129, 0.25, 0.0024], ["In", "4c", 0.4064, 0.25, 0.7891], ["Te", "4c", 0.1978, 0.25, 0.5122], ["Te", "4c", 0.4255, 0.25, 0.2137], ["O", "4c", 0.3363, 0.25, 0.5531], ["O", "4c", 0.4878, 0.25, 0.012], ["O", "8d", 0.0051, 0.5078, 0.8064], ["O", "8d", 0.2023, 0.005, 0.3676]], "relaxed_in": "r²SCAN", "starting_structure": "a measured one from the Crystallography Open Database"}, "values": {"mean_charges_e": {"K": 0.87, "In": 2.06, "Te": 2.29, "O": -1.25}, "mean_basin_volumes_Å3": {"K": 19.0, "In": 11.6, "Te": 19.9, "O": 15.4}}, "ground_state": {"method": "r²SCAN", "program": "our DFT code", "energy_above_hull_meV_per_atom": 0, "magnetic_order": "none"}, "run_times": {"this_property": ["Our DFT code, r²SCAN single point with Bader charges (40 atoms, 60 k-points): 28 s on 16 vCPUs (AMD EPYC)."]}}